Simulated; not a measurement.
{"formula": "Zr6Cu7Zn16", "space_group": "Fm-3m", "property": "electron–phonon coupling and superconductivity", "method": {"name": "An attempt at harmonic phonons and their coupling to the electrons by linear response in r²SCAN, without spin–orbit coupling", "program": "dft", "known_error": "In our tests, several metals that have been made had an imaginary phonon in PBEsol, and of the 48 that didn't, three had one in r²SCAN."}, "values": {"electron_phonon_coupling_lambda": null, "superconducting_temperature_K": null}, "structure": {"cell": {"a": 11.995}, "sites": [["Zr", "24e", 0.3033, 0, 0], ["Cu", "4a", 0, 0, 0], ["Cu", "24d", 0, 0.25, 0.25], ["Zn", "32f", 0.12, 0.12, 0.12], ["Zn", "32f", 0.3319, 0.3319, 0.3319]], "relaxed_in": "r²SCAN", "starting_structure": "a calculated one from the Materials Project"}, "ground_state": {"method": "r²SCAN", "program": "dft", "energy_above_hull_meV_per_atom": 0, "magnetic_order": "none"}, "notes_on_the_results": {"notes": ["No value is given. In r²SCAN it has an imaginary harmonic phonon, of 1.4i meV at q = (1, 0, 0) in the reciprocal axes of the cell that is given, which is small enough to be an error of the meshes or the functional. In that phonon, Zr has 45% of the atoms' mean square displacement, Zn 36% and Cu 19%. Of the mean square motion between Zr and its nearest neighbours (Zn and Cu), 15% is along the bonds and the rest across them. There were 2 runs, in which the phonons' mesh, the k-points and the Fermi surface's mesh stood for supercells of the following widths. At 12, 36 and 96 Å, a calculated phonon was imaginary, at 1.2i meV. At 12, 48 and 96 Å, a calculated phonon was imaginary, at 1.4i meV."]}, "run_times": {"this_property": ["r²SCAN single point (29 atoms, 3×3×3 k-mesh): 10 s on 4 vCPUs (AMD EPYC).", "r²SCAN single point (29 atoms, 6×6×6 k-mesh): 8 s on 16 vCPUs (AMD EPYC).", "r²SCAN relaxation (29 atoms, 5×5×5 k-mesh, 2 steps): 9 s on 16 vCPUs (AMD EPYC).", "r²SCAN DFPT electron–phonon coupling with its ground state, Boltzmann resistivity and Eliashberg equations, stopped early after an imaginary phonon, 2 runs (29 atoms, 4-point q-mesh): 2.7 h (108 k-points) and 6.1 h (256 k-points) on 60 vCPUs (Intel Xeon).", "Together these used 525 vCPU-hours."]}}